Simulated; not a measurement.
{"formula": "CdGa2SnAs4", "space_group": "I-42m", "property": "electronic permittivity and Born charges", "method": {"name": "HSE06 perturbation theory, with the ions held, on the structure from r²SCAN+rVV10", "program": "dft", "known_error": "In our tests of HSE06 on 19 crystals without moments, the electronic permittivity was typically 2% from the measured one, and at worst 35% too low."}, "notes": ["The structure's stability wasn't tested in HSE06.", "The remaining notes are on the crystal's structure and ground state.", "The ground state's two gaps alone don't show whether spin–orbit coupling has inverted the bands.", "With spin–orbit coupling a gap in r²SCAN+rVV10 is usually too narrow, unless the bands are inverted, so it needn't be nearer the real one than the gap without."], "caution": "Some of these results are doubtful; see the notes after them.", "structure": {"cell": {"a": 5.852, "c": 11.732}, "sites": [["Cd", "2a", 0, 0, 0], ["Ga", "4d", 0, 0.5, 0.25], ["Sn", "2b", 0, 0, 0.5], ["As", "8i", 0.2502, 0.2502, 0.1346]], "relaxed_in": "r²SCAN+rVV10", "starting_structure": "a calculated one from the Alexandria database"}, "values": {"electronic_permittivity": null, "refractive_index": null, "principal_refractive_indices": null, "birefringence": null, "reflectance_below_the_gap": null, "electronic_polarisability_Å3_per_formula_unit": null, "electronic_permittivity_tensor": null, "born_charges_e": null}, "ground_state": {"method": "r²SCAN+rVV10", "program": "dft", "energy_above_hull_meV_per_atom": 24, "magnetic_order": "none"}, "notes_on_the_results": {"notes": ["The numbers that follow are only as calculated, and are too unsure to count as results. The response to a field didn't converge with the k-points of our usual mesh, and no finer one was run.", "Electronic permittivity ε∞, with the ions held: 10.90 in the plane of a and b and 11.08 along c, with a mean of 10.96. Well below the gap and above the vibrations, the mean gives a refractive index of 3.310, and the birefringence is 0.027, with the higher index for a field along c.", "Born charges in e, as means over directions: Cd +2.03, Ga +2.34 (principal values +2.00, +2.51 and +2.51), Sn +2.27 (principal values +2.09, +2.09 and +2.64), As −2.25 (principal values −2.62, −2.26 and −1.86).", "Where the gap without exact exchange is narrow or closed, as it is here, HSE06's electronic permittivity can be far off.", "Spin–orbit coupling may invert the bands, and these values, which leave it out, could then be far off.", "The remaining notes are on the crystal's structure and ground state.", "In r²SCAN+rVV10, a gap as narrow as this crystal's is often half the real one, or less."]}, "run_times": {"this_property": ["HSE06 single point (8 atoms, 36 k-points): 20 s on 16 vCPUs (AMD EPYC).", "HSE06 DFPT permittivity and Born charges with their ground state (8 atoms, 36 k-points): 16 min on 16 vCPUs (AMD EPYC).", "Together these used 4.4 vCPU-hours."]}}